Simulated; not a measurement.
{"material": "amorphous B₆₁C₂₇N₁₂ at 1.921 g/cm³", "family": "covalent amorphous films", "design": {"base": "B", "second": "C", "second_percent": 27, "third": "N", "third_percent": 12, "fourth": null, "fourth_percent": 0, "packing": 65}, "nominal_atomic_percent": {"B": 61.0, "C": 27.0, "N": 12.0}, "method": "One cell of this glass, which learned potentials quenched from the melt and DFT then relaxed. One cell's values scatter about the glass's. Springs hindered gas molecules from forming while it was hot, and where there is Si they also hinder any O from bonding to C or H. The density is an input. So fast a quench leaves far more dangling bonds than a real film has, and the composition may really crystallise or unmix. VASP then calculated the cells in r²SCAN+rVV10 at one k-point, without spin. A cell counts as relaxed if no force is over 0.15 eV/Å. A learned potential proposes how the ions follow a strain or a field, and directions in which it slides are pinned. That can leave one cell's modulus a fifth too high. The moduli are Voigt's averages, an upper bound. Neighbours are counted within 0.4 Å of the sum of their covalent radii but not across four-membered rings, and their means are over the atoms other than hydrogen. The mean bond length averages each kind of bond's median, and leaves out bonds to hydrogen. The formation energy is from the elements' crystals and molecules, whose runs had their own cutoff and k-meshes, with no correction. The electrons' responses are plain r²SCAN's. The spectrum is of independent electrons on a finer mesh, with the empty bands raised by HSE06's shift. The index is at 633 nm, from ε∞ in a finite field, with that spectrum's dispersion. A defect's absorption can pull a cell's index below √ε∞.", "check_against_measurements": {"summary": "Against measurements on deposited films, at their measured densities, this method's mean error, and its root-mean-square error in a change, were: Young's modulus 15% high and 31% (9 cases, and 4 with no value); index 31% high and 76% (10 cases, and 7 with no value); dielectric constant κ 4% low and 23% (13 cases, and 1 with no value). Over amorphous materials of all sorts, they were 1% high and 2% for 50 bond lengths, and 1% high and 13% for 53 coordination numbers. The index did no better than predicting no change. No formation energy or thermal conductivity was compared.", "properties": {"Young's modulus": {"bar": "missed, with an error in a change of 31%, against a bar of 22% and 143% for predicting no change", "least_change_taken_as_resolved": "37%"}, "dielectric constant κ": {"bar": "missed, with an error in a change of 23%, against a bar of 15% and 40% for predicting no change", "least_change_taken_as_resolved": "27%"}, "mean bond length": {"bar": "missed, with an error in a change of 2.7% among films, against a bar of 2% and 22% for predicting no change", "least_change_taken_as_resolved": "4%"}, "mean coordination number": {"bar": "missed, with an error in a change of 13% (15% among films), against a bar of 10% and 69% for predicting no change", "least_change_taken_as_resolved": "17%"}}, "failed": {"refractive index": "an error in a change of 76%, against a bar of 3.5% and 18% for predicting no change"}}, "atoms_in_the_cell": {"B": 60, "C": 27, "N": 12}, "density_g_per_cm3": 1.921, "youngs_modulus_gpa": 178.311, "mean_coordination": 3.556, "mean_bond_length_angstrom": 1.61, "formation_energy_ev_per_atom": 0.055, "pressure_gpa": -7.388, "bulk_modulus_gpa": 99.236, "shear_modulus_gpa": 74.264, "hse06_gap_between_levels_at_gamma_ev": 0.733, "failures": ["It gave no response to a field. Its ε∞ was very uneven or far too large, as a level in the gap can make it, and is left out."], "structure_from_the_learned_potential": {"cubic_cell_side_angstrom": 9.954, "positions_angstrom": {"B": [[9.46, 3.71, 4.08], [0.055, 6.115, 5.06], [6.256, 4.975, 9.122], [7.456, 2.782, 0.67], [6.617, 4.903, 4.84], [1.645, 3.081, 7.636], [1.688, 8.926, 0.466], [8.843, 3.494, 9.92], [7.811, 7.038, 3.823], [2.445, 0.86, 8.874], [3.732, 8.142, 2.479], [0.178, 1.049, 4.443], [7.058, 7.405, 9.093], [3.702, 5.104, 8.765], [7.975, 1.648, 5.485], [6.115, 8.305, 2.478], [5.391, 5.769, 3.192], [3.04, 4.225, 2.835], [0.92, 6.582, 0.87], [5.271, 1.896, 9.481], [9.3, 2.884, 1.484], [7.071, 0.35, 0.795], [9.059, 8.26, 0.716], [1.056, 4.66, 9.141], [1.442, 7.081, 5.525], [9.568, 0.229, 9.419], [7.397, 4.554, 0.279], [0.022, 8.351, 4.114], [3.34, 8.325, 0.696], [8.863, 1.892, 7.632], [4.573, 4.139, 0.296], [3.863, 2.187, 6.913], [2.37, 9.364, 4.494], [9.535, 4.853, 1.318], [7.861, 9.53, 4.064], [2.259, 0.715, 6.24], [6.049, 0.002, 6.017], [2.638, 2.1, 4.506], [4.593, 9.539, 0.764], [7.615, 4.522, 2.68], [3.929, 0.812, 9.754], [2.673, 5.846, 7.365], [1.666, 0.82, 0.89], [6.334, 3.196, 6.896], [1.273, 2.437, 2.687], [9.469, 0.395, 2.088], [5.073, 3.775, 8.713], [2.875, 9.741, 1.701], [3.832, 9.042, 9.188], [9.751, 3.479, 5.993], [6.331, 1.34, 7.418], [5.824, 8.82, 7.354], [3.376, 8.225, 6.754], [7.445, 0.013, 8.155], [4.861, 3.478, 4.71], [4.727, 6.697, 8.341], [4.073, 6.84, 1.198], [2.551, 4.996, 1.372], [5.236, 3.902, 1.937], [4.485, 0.592, 5.596]], "C": [[7.518, 2.245, 6.908], [6.968, 5.676, 3.635], [8.367, 5.766, 0.644], [0.592, 7.948, 0.929], [9.322, 2.306, 4.923], [8.146, 7.065, 0.226], [5.144, 2.438, 7.821], [6.729, 3.807, 1.648], [5.906, 4.035, 5.688], [4.417, 8.197, 7.916], [4.56, 4.35, 3.297], [3.261, 9.506, 5.862], [9.393, 9.799, 3.644], [1.182, 0.188, 9.494], [9.794, 3.774, 8.768], [2.207, 3.128, 3.486], [4.022, 2.157, 5.263], [2.195, 4.608, 8.061], [0.487, 1.666, 1.75], [5.959, 9.398, 1.384], [2.454, 1.725, 7.463], [1.114, 5.142, 0.713], [8.675, 9.825, 0.786], [4.963, 7.104, 2.49], [9.086, 3.971, 2.621], [3.754, 5.488, 0.439], [0.013, 3.043, 7.511]], "N": [[1.326, 8.271, 4.722], [1.662, 0.918, 4.814], [7.175, 8.298, 3.511], [9.716, 4.669, 5.172], [8.773, 0.594, 8.255], [2.529, 6.988, 6.545], [3.011, 9.198, 3.097], [6.066, 6.353, 8.745], [9.198, 7.081, 4.289], [7.296, 0.386, 5.13], [6.626, 1.652, 0.156], [6.963, 8.631, 8.295]]}}, "structure_relaxed_by_dft": {"cubic_cell_side_angstrom": 9.954, "positions_angstrom": {"B": [[9.419, 3.731, 4.123], [0.03, 6.136, 5.104], [6.351, 4.865, 9.05], [7.433, 2.736, 0.714], [6.569, 4.961, 4.842], [1.637, 3.106, 7.587], [1.659, 8.947, 0.434], [8.884, 3.506, 0.01], [7.785, 7.062, 3.845], [2.403, 0.89, 8.806], [3.73, 8.113, 2.486], [0.203, 1.054, 4.416], [7.107, 7.249, 9.065], [3.707, 5.11, 8.765], [8.0, 1.724, 5.487], [6.089, 8.354, 2.514], [5.413, 5.786, 3.165], [3.073, 4.251, 2.848], [0.954, 6.583, 0.877], [5.303, 1.795, 9.407], [9.264, 2.826, 1.529], [7.065, 0.314, 0.757], [9.04, 8.234, 0.677], [1.035, 4.699, 9.156], [1.418, 7.112, 5.58], [9.527, 0.258, 9.403], [7.406, 4.508, 0.314], [0.004, 8.368, 4.152], [3.314, 8.359, 0.684], [8.787, 1.881, 7.59], [4.547, 4.237, 0.259], [3.786, 2.203, 6.872], [2.384, 9.36, 4.508], [9.56, 4.884, 1.412], [7.853, 9.551, 4.109], [2.259, 0.7, 6.191], [6.199, 0.141, 6.248], [2.688, 2.083, 4.459], [4.58, 9.584, 0.789], [7.605, 4.513, 2.721], [3.955, 0.75, 9.594], [2.671, 5.863, 7.402], [1.556, 0.757, 1.005], [6.306, 3.409, 6.988], [1.278, 2.432, 2.684], [9.422, 0.329, 2.107], [5.098, 3.798, 8.646], [2.785, 9.701, 1.748], [3.961, 8.978, 9.17], [9.78, 3.474, 5.994], [6.175, 1.578, 7.19], [5.885, 8.775, 7.39], [3.422, 8.224, 6.758], [7.584, 9.69, 7.897], [4.878, 3.514, 4.731], [4.768, 6.607, 8.304], [3.999, 6.864, 1.222], [2.551, 5.028, 1.399], [5.241, 3.918, 1.929], [4.535, 0.616, 5.697]], "C": [[7.476, 2.375, 6.889], [6.983, 5.692, 3.631], [8.387, 5.731, 0.702], [0.582, 7.945, 0.876], [9.357, 2.31, 4.93], [8.162, 7.016, 0.219], [5.031, 2.459, 7.819], [6.729, 3.768, 1.673], [5.844, 4.161, 5.746], [4.491, 8.122, 7.896], [4.584, 4.355, 3.287], [3.327, 9.512, 5.891], [9.382, 9.798, 3.65], [1.156, 0.28, 9.49], [9.773, 3.778, 8.769], [2.255, 3.112, 3.443], [4.056, 2.163, 5.251], [2.179, 4.593, 8.079], [0.442, 1.627, 1.818], [5.942, 9.441, 1.408], [2.381, 1.728, 7.398], [1.118, 5.126, 0.726], [8.651, 9.81, 0.753], [4.963, 7.108, 2.481], [9.078, 3.977, 2.662], [3.737, 5.52, 0.43], [9.919, 3.019, 7.564]], "N": [[1.321, 8.288, 4.762], [1.688, 0.898, 4.776], [7.135, 8.339, 3.558], [9.692, 4.688, 5.223], [8.743, 0.536, 8.152], [2.533, 7.005, 6.581], [3.003, 9.168, 3.106], [6.121, 6.235, 8.684], [9.169, 7.1, 4.334], [7.363, 0.438, 5.194], [6.633, 1.624, 0.079], [7.052, 8.451, 8.218]]}}, "run_times": ["melt and quenches on learned NEPs in LAMMPS, and an anneal on PET-MAD-S 1.6, 6 runs (99 to 101 atoms): 5,106 to 7,591 s each on 4 vCPUs (AMD EPYC).", "r²SCAN+rVV10 relaxation in VASP, 6 runs (99 to 101 atoms): 348 to 1,433 s each on 16 vCPUs (AMD EPYC, Intel Xeon).", "r²SCAN response to a field in VASP, 4 runs (99 to 101 atoms): 980 to 2,108 s each on 16 vCPUs (AMD EPYC, Intel Xeon).", "r²SCAN response to a field in VASP (again, by damped steps, as the Born charges had missed their sum rule), with no result, 2 runs: 3,790 to 8,478 s each on 16 vCPUs (AMD EPYC).", "r²SCAN+rVV10 force constants in VASP, 4 runs (99 to 101 atoms): 415 to 826 s each on 16 vCPUs (AMD EPYC, Intel Xeon).", "r²SCAN+rVV10 elastic constants in VASP, 6 runs (99 to 101 atoms): 499 to 1,348 s each on 16 vCPUs (AMD EPYC, Intel Xeon).", "HSE06 levels in VASP, 4 runs (99 to 101 atoms): 74 to 102 s each on 16 vCPUs (AMD EPYC).", "r²SCAN optical spectrum in VASP, 4 runs (99 to 101 atoms): 174 to 448 s each on 16 vCPUs (AMD EPYC, Intel Xeon).", "r²SCAN response to a field in VASP (again, by damped steps, as the Born charges had missed their sum rule), 2 runs (101 atoms): 2,928 to 6,886 s each on 16 vCPUs (AMD EPYC)."]}